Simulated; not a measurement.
{"property": "capture of carriers at a defect's level", "host": "zinc-blende InP", "formula": "InP", "space_group": "F-43m", "defect": "Re on a site of In", "symbol": "Re_In", "level": "(+1/0)", "series": ["Capture at the levels of Re_In in zinc-blende InP", "Capture at the (+1/0) level of Re_In in zinc-blende InP, alone and with a neighbouring defect", "Capture at the (+1/0) level of defects on a site of In in zinc-blende InP", "Capture at the (+1/0) level of Re on a cation's site, in several hosts"], "method": "Every value is calculated by DFT, and not measured, in our plane-wave PAW DFT code. Each is under its method's name: the screened hybrid HSE06; DD-r²SCAN, which is r²SCAN with a share of 1/ε∞ = 0.103 of unscreened exact exchange; the middle-range hybrid HISS; or plain r²SCAN, whose gap is too narrow. The cell has 216 sites, on r²SCAN's lattice, with one mean-value k-point and smooth cutoffs centred on 330 eV (HSE06 and HISS) and 420 eV (DD-r²SCAN and r²SCAN). Each charge's start came from a search of many sites, shapes and spins in r²SCAN and HSE06. HSE06 relaxed those starts. To find two states that a downhill path joins, one charge's structure is then given the other charge and relaxed. Each method relaxed both states at those spins, and followed each along the line through the minima, with closed shells kept unpolarised. Lower electronic states were searched for at both minima's structures, and not at the other points. The points take a looser SCF tolerance than the default, which moved a test's energy by under 0.2 meV. Where the carrier leaves its orbital on the defect, the difference of the two curves is extended as a straight line. Levels have Kumagai and Oba's correction (Phys. Rev. B 89, 195205), and count from that method's own band edges. The ions beyond the cell are added, as a second vibration that a point charge displaces, to the relaxation energies, Huang–Rhys factors, light, barriers and cross-sections. Cross-sections follow Alkauskas, Yan and Van de Walle (Phys. Rev. B 90, 075202), on each method's anharmonic curves. All take HSE06's electron–phonon coupling with the bands within 26 meV of the edge, uncorrected for the cell's charge, and a point charge's Sommerfeld factor at HSE06's harmonic mean mass. That analysis is by our own code. There is no spin–orbit coupling, dispersion term, vibrational entropy or narrowing of the gap by vibrations.", "lab_check": {"result": "This kind missed most of the marks that were set before it was compared with measurements. Only its levels passed. The figures are HSE06's, mostly for Si, Ge and GaN, and no gate oxide or silicon nitride was checked.", "levels": "Passed in HSE06 and DD-r²SCAN, and missed in the other two. 55 of 57 were found, and missed by 0.13 eV on average (10% of the gap), and by up to 0.67. DD-r²SCAN's missed by 0.13, HISS's by 0.18 and r²SCAN's by 0.28. Differences within a host missed by 0.14 eV, which is 90% of their mean size, though those over 0.2 eV had the right sign in 93% of pairs. The only three in oxides (Ga₂O₃ and ZnO) were all about 0.4 eV too shallow (34 to 71% of their depth). HSE06's gaps of GaN and AlN are 8% too narrow, and the other hybrids' 5 to 16% too wide. Oxides' gaps may be further off.", "relaxation_energies": "Missed. 20 were too large by 0.17 eV on average (53% of the measured mean), as an offset and not a factor, and the other hybrids' were larger still. In GaN about 0.07 eV of that comes from how the measured ones are defined. Changes within a host were good to 28%, and those over 0.1 eV had the right sign in 96% of pairs. Ten phonon energies were 37% too low, largely as they leave out the ions beyond the cell.", "light": "Missed. All 16 energies were too low, by 0.45 eV on average (17%; DD-r²SCAN's missed by 12% and HISS's by 11%) and by up to 1.3 in ZnO, though changes over 0.2 eV within a host all had the right sign. Ten widths in GaN were within 11% on average, but their order was unreliable.", "cross_sections": "Missed badly. 30 of 44 got a value. The 16 that release under three times their relaxation energy were off by a median factor of 10, and by up to 10⁵. The other 14 were off by a median factor of about 6,000, and by up to 10¹⁰ or more, nearly all too low, as were all 7 at attractive centres.", "barriers": "Missed. The cross-sections' own had a value for only 11, which missed by 0.02 eV on average, or as much as their size. Of the 16 classical barriers on the curves, 8 were under 0.1 eV, and the rest were 0.12 to 2.3 eV. So a high barrier or a small cross-section here doesn't show that the real capture is slow."}, "known_error": "A random sample, of 69 levels of 25 defects, was repeated in HSE06 in a cell about twice as large, at one k-point. In gaps over 2 eV the levels moved by 0.3% of the gap on average, the relaxation energies by 1.5% of their mean and the barriers by 5% of theirs. In narrower gaps those were 1.3%, 7% and 27%, the last mostly in a few cases. Cross-sections typically moved under twofold, but at worst by over 10⁵ (in Ge). By the later, fuller set of those repeats, about one in nine distances between the minima, and one in seven Huang–Rhys factors, moved by 10% or more. Searching 26 crossings in all coordinates changed their barriers by about 20% of their mean, and lowered 5 by over 0.1 eV. In a small cell, VASP's HSE06 repeated 172 sums of the two relaxation energies to 0.3% of their mean in the wider gaps, and to 0.5% in the narrower. In one more it ended in another electronic state, and was 55% higher. A barrier that rests on an extended curve is rough. Searching 47 defects again, with three times the random moves, found a state that was over 0.1 eV lower at 5 of their 154 stable charges (3%), all in oxides.", "definitions": "Q is the mass-weighted distance along the straight line from the higher charge's minimum (x = 0) to the lower's (x = 1). A charge's relaxation energy is its energy at the other's structure above its own minimum. Its phonon energy is from the cell's curvature along Q about that minimum, and its Huang–Rhys factor counts the phonons in its relaxation. A barrier on the curves is the least classical energy at which the two states meet, with the carrier at its band's edge. Tunnelling or a crossing off the line can make a real activation energy far lower, and a repulsive centre's field adds to it. Marcus's is (released − λ)²/4λ, for the mean relaxation energy λ, where the two are within twofold. A capture is inverted if it releases more than the final charge's relaxation energy. Light's energies are vertical ones, between the level and that band's edge. They're given where they lie in the gap and both charges keep the carrier on the defect, and don't show that it glows. A width is at half height, for a Gaussian. It takes one vibration along the line for all those in the cell, and so is narrower than they would give wherever soft and stiff ones both take part. A cross-section is for direct capture by many phonons alone, into one final structure, and is the coefficient over √(3kT/m), with the density-of-states mass. It leaves out capture through excited or hydrogen-like states, other vibrations, Auger capture and light, so a real one can be far larger. The carrier is taken to be in its band, though many oxides trap holes by themselves. A host's atom between the sites, with an empty site beside it, has sometimes just swung aside by about 1 Å, with its bonds whole. A small v is a vacancy.", "notes_with_values_in_HSE06_unless_they_name_another_method": ["Some of these results are doubtful; see the notes after them."], "band_gap_eV": {"HSE06": 1.35, "DD-r²SCAN": 1.48, "HISS": 1.73, "r²SCAN": 1.03}, "level_above_valence_band_eV": {"HSE06": 0.56, "DD-r²SCAN": 0.6, "HISS": 0.69, "r²SCAN": 0.38}, "distance_between_the_minima_u½Å": {"HSE06": 1.36, "DD-r²SCAN": 1.34, "HISS": 1.41, "r²SCAN": 1.27}, "longest_move_of_an_atom_Å": {"HSE06": 0.04, "DD-r²SCAN": 0.04, "HISS": 0.04, "r²SCAN": 0.04}, "part_of_each_relaxation_energy_from_ions_beyond_the_cell_eV": 0.03, "states": [{"charge": 1, "net_spin_μB": 1, "structure_in_HSE06": "One Re lies on a 4-fold site of In, with 4 P at 2.32 Å.", "relaxation_energy_eV": {"HSE06": 0.1, "DD-r²SCAN": 0.09, "HISS": 0.11, "r²SCAN": 0.09}, "phonon_energy_meV": {"HSE06": 18, "DD-r²SCAN": 17, "HISS": 18, "r²SCAN": 17}, "Huang_Rhys_factor": {"HSE06": 4.7, "DD-r²SCAN": 4.5, "HISS": 5.1, "r²SCAN": 4.0}}, {"charge": 0, "net_spin_μB": 0, "structure_in_HSE06": "One Re lies on a 4-fold site of In, with 4 P at 2.32 Å.", "relaxation_energy_eV": {"HSE06": 0.1, "DD-r²SCAN": 0.1, "HISS": 0.11, "r²SCAN": 0.09}, "phonon_energy_meV": {"HSE06": 18, "DD-r²SCAN": 18, "HISS": 19, "r²SCAN": 18}, "Huang_Rhys_factor": {"HSE06": 4.6, "DD-r²SCAN": 4.5, "HISS": 5.1, "r²SCAN": 4.1}}], "electron_capture": {"reaction": "Re_In(+1) + e⁻ → Re_In(0)", "centre": "attractive", "energy_released_eV": {"HSE06": 0.79, "DD-r²SCAN": 0.87, "HISS": 1.04, "r²SCAN": 0.65}, "barrier_on_the_curves_eV": {"HSE06": 1.07, "DD-r²SCAN": 1.39, "HISS": 1.72, "r²SCAN": 0.82}, "Marcus's_barrier_eV": {"HSE06": 1.2, "DD-r²SCAN": 1.57, "HISS": 1.93, "r²SCAN": 0.92}, "emitted_light_eV": {"HSE06": 0.69, "DD-r²SCAN": 0.78, "HISS": 0.92, "r²SCAN": 0.56}, "its_width_at_0_K_eV": {"HSE06": 0.12, "DD-r²SCAN": 0.12, "HISS": 0.12, "r²SCAN": 0.11}, "absorbed_light_that_frees_the_carrier_eV": {"HSE06": 0.89, "DD-r²SCAN": 0.97, "HISS": 1.14, "r²SCAN": 0.74}, "doubts_on_the_cross_section": "In HSE06 the capture releases over three times its relaxation energy, where one vibration gives far too little, and other routes usually take over. The coupling along the line is very weak, as it is where symmetry forbids it, so other vibrations, or a band just past the edge, may carry the capture. An attractive centre often captures much faster through its hydrogen-like states.", "direct_multiphonon_cross_section_at_300_K_cm²": {"HSE06": "under 1e-24", "DD-r²SCAN": "under 1e-24", "HISS": "under 1e-24", "r²SCAN": "under 1e-24"}, "in_HSE06": {"coupling_eV_per_u½Å": 0.0004, "coupling_taken_at": "Re_In(0)", "Sommerfeld_factor_at_300_K": 3.8}}, "hole_capture": {"reaction": "Re_In(0) + h⁺ → Re_In(+1)", "centre": "neutral", "energy_released_eV": {"HSE06": 0.56, "DD-r²SCAN": 0.6, "HISS": 0.69, "r²SCAN": 0.38}, "barrier_rests_on_an_extended_curve_in": "HSE06, DD-r²SCAN and r²SCAN", "barrier_on_the_curves_eV": {"HSE06": 0.59, "DD-r²SCAN": 0.74, "HISS": 0.88, "r²SCAN": 0.27}, "Marcus's_barrier_eV": {"HSE06": 0.54, "DD-r²SCAN": 0.67, "HISS": 0.77, "r²SCAN": 0.24}, "emitted_light_eV": {"HSE06": 0.46, "DD-r²SCAN": 0.51, "HISS": 0.58, "r²SCAN": 0.29}, "its_width_at_0_K_eV": {"HSE06": 0.12, "DD-r²SCAN": 0.11, "HISS": 0.12, "r²SCAN": 0.11}, "absorbed_light_that_frees_the_carrier_eV": {"HSE06": 0.66, "DD-r²SCAN": 0.7, "HISS": 0.8, "r²SCAN": 0.47}, "doubts_on_the_cross_section": "In HSE06 the capture releases over three times its relaxation energy, where one vibration gives far too little, and other routes usually take over. The coupling along the line is very weak, as it is where symmetry forbids it, so other vibrations, or a band just past the edge, may carry the capture.", "direct_multiphonon_cross_section_at_300_K_cm²": {"HSE06": 9e-24, "DD-r²SCAN": "under 1e-24", "HISS": "under 1e-24", "r²SCAN": 6.2e-21}, "in_HSE06": {"coupling_eV_per_u½Å": 0.0002, "coupling_taken_at": "Re_In(+1)", "Sommerfeld_factor_at_300_K": 1.0, "coefficient_at_300_K_cm³_per_s": 1.3e-16, "cross_section_cm²": {"150 K": "under 1e-24", "450 K": 1e-22}, "its_activation_energy_near_300_K_eV": 0.15}}, "agreement_between_methods": {"the_level_lies": {"in the gap's lower half": "HSE06, DD-r²SCAN, HISS and r²SCAN"}, "the_lower_barrier_on_the_curves_is": {"the hole's": "HSE06, DD-r²SCAN, HISS and r²SCAN"}, "the_electron's_capture_is": {"inverted": "HSE06, DD-r²SCAN, HISS and r²SCAN"}, "the_hole's_capture_is": {"inverted": "HSE06, DD-r²SCAN, HISS and r²SCAN"}, "range_of_λ_among_the_hybrids_as_percent_of_its_mean": 14}, "atoms_in_HSE06": {"orbital_that_takes_the_carrier": "By Löwdin's projections at x = 0.5 and one k-point, which can make like atoms differ, it has 58% on Re1 (mostly d), and 3% on the half of the atoms that is furthest from the defect.", "bonds_and_near_distances_that_change_most_Å_from_+1_to_0": ["In6–P1 2.653 → 2.604", "In3–P4 2.651 → 2.603", "In5–P2 2.650 → 2.603", "In4–P3 2.650 → 2.603", "In2–P1 2.629 → 2.604", "In1–P2 2.628 → 2.603"], "columns": "atom | place at x = 0, in Å from the defect's middle | move to x = 1, in Å | moments at x = 0 and 1, in μB | Bader charges likewise", "nearest_atoms": ["Re1 | 0.00 0.00 0.00 | 0.00 0.00 0.00 | 0.63 0.00 | 0.65 0.58", "P1 | -1.33 1.34 -1.33 | -0.01 0.00 -0.01 | 0.02 0.00 | -0.82 -0.83", "P2 | 1.33 -1.34 -1.34 | 0.00 0.01 0.00 | 0.02 0.00 | -0.82 -0.83", "P3 | -1.34 -1.34 1.33 | 0.00 0.01 0.00 | 0.02 0.00 | -0.82 -0.83", "P4 | 1.33 1.35 1.33 | 0.01 -0.01 0.00 | 0.02 0.00 | -0.82 -0.83", "In1 | 2.93 -2.92 0.02 | -0.02 0.01 -0.02 | 0.01 0.00 | 0.97 0.96", "In2 | -2.93 2.93 0.02 | 0.02 -0.01 -0.02 | 0.01 0.00 | 0.97 0.96", "In3 | 2.93 -0.03 2.93 | -0.02 0.03 -0.02 | 0.03 0.00 | 0.98 0.96", "In4 | -2.94 0.04 2.93 | 0.02 -0.03 -0.02 | 0.03 0.00 | 0.98 0.96", "In5 | 2.93 0.04 -2.94 | -0.02 -0.03 0.02 | 0.03 0.00 | 0.98 0.96", "In6 | -2.94 -0.03 -2.94 | 0.02 0.03 0.02 | 0.03 0.00 | 0.98 0.96"]}, "curves_in_HSE06": {"columns": "x | Q in u½Å | the cell's energy in eV above its own minimum, of Re_In(+1) | of Re_In(0). Brackets mark a point that the curve leaves out, as one charge's electrons are changing their state there or before it, and a dash one that wasn't obtained.", "points": ["-6.73 | -9.16 | 2.578 | 3.592", "-4.81 | -6.54 | 1.381 | 2.136", "-3.05 | -4.16 | 0.583 | 1.093", "-1.43 | -1.94 | 0.133 | 0.410", "0.00 | 0.00 | 0.000 | 0.072", "0.25 | 0.34 | 0.004 | 0.041", "0.50 | 0.68 | 0.017 | 0.018", "0.75 | 1.02 | 0.039 | 0.005", "1.00 | 1.36 | 0.070 | 0.000", "2.37 | 3.23 | (0.388) | 0.147", "3.75 | 5.10 | – | 0.617", "5.08 | 6.92 | – | 1.418", "6.42 | 8.75 | – | 2.621"]}, "host_crystal": {"primitive_cell_Å": ["2.9534 -2.9534 0.0000", "-2.9534 0.0000 -2.9533", "2.9534 2.9534 0.0000"], "supercell_matrix": [[-3, -6, -3], [-3, 0, 3], [-3, 0, -3]], "nearest_image_Å": 17.7, "means_over_directions_in_r²SCAN": {"optical_permittivity": 9.74, "static_permittivity": 12.7, "mean_longitudinal_optical_phonon_meV": 42}, "masses_of_one_band_and_valley_in_HSE06": {"electron": {"density_of_states": 0.081, "harmonic_mean": 0.081}, "hole": {"density_of_states": 0.68, "harmonic_mean": 0.17}}}, "notes_on_the_results": {"notes_with_values_in_HSE06_unless_they_name_another_method": ["In this host bonds that should be equal can come out slightly unequal. "]}, "run_times": ["HSE06 relaxation and search for lower electronic states in our DFT code, 3 runs (216 atoms): 54 to 119 s each on one H100.", "HSE06 in our DFT code: both charges' relaxations, the points of both curves, and the searches for lower electronic states (216 atoms): 561 s on one H100.", "HSE06 relaxation of the perfect supercell, and band edges in the primitive cell, in our DFT code (216 atoms): 14 s on one H100.", "HSE06 electron–phonon couplings with the band edges in our DFT code (216 atoms): 324 s on one H100.", "DD-r²SCAN in our DFT code: both charges' relaxations, the points of both curves, and the searches for lower electronic states (216 atoms): 703 s on one H100.", "DD-r²SCAN relaxation of the perfect supercell, and band edges in the primitive cell, in our DFT code (216 atoms): 22 s on one H100.", "HISS in our DFT code: both charges' relaxations, the points of both curves, and the searches for lower electronic states (216 atoms): 796 s on one H100.", "HISS relaxation of the perfect supercell, and band edges in the primitive cell, in our DFT code (216 atoms): 26 s on one H100.", "r²SCAN in our DFT code: both charges' relaxations, the points of both curves, and the searches for lower electronic states (216 atoms): 3,409 s on 32 vCPUs (AMD EPYC 9755).", "r²SCAN relaxation of the perfect supercell, and band edges in the primitive cell, in our DFT code (216 atoms): 84 s on 32 vCPUs (Intel Xeon)."]}